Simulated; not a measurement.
{"formula": "Ce2AgO2S2", "space_group": "P-3m1", "property": "Bader charges", "method": {"name": "r²SCAN, with Bader's analysis of the density", "program": "our DFT code", "known_error": "In our tests on over 100 crystals, our DFT code's and VASP's mean charges of an element differed by 0.01 e in the median, and by about 0.3 e at most, in perchlorates, where our DFT code's match a calculation with all the electrons."}, "notes": ["A Bader charge is not an oxidation state: in a salt it's usually smaller, and in an alloy it also counts how the atoms share the space.", "Our own script averages the atoms' charges, and gives any maximum of the density on a bond between two like atoms of a non-metal or metalloid to those atoms.", "Electrons between the atoms, as in an electride, count as an atom's unless the density has a maximum there.", "The remaining notes are on the crystal's structure and ground state.", "r²SCAN leaves the 4f electron of trivalent Ce at the Fermi level, which can make an insulator a metal. A partly filled 4f shell has several states in r²SCAN, and a calculation can end in one that is up to 0.1 eV per atom above the lowest.", "r²SCAN can give a metal moments that are too large, or that the real one lacks, and can choose the wrong order."], "caution": "The crystal's structure or ground state is in some doubt; see the notes after the results.", "structure": {"cell": {"a": 3.987, "c": 10.946}, "sites": [["Ag", "1a", 0, 0, 0], ["Ce", "2d", "1/3", "2/3", 0.362], ["O", "2d", "1/3", "2/3", 0.5742], ["S", "2c", 0, 0, 0.2135]], "relaxed_in": "r²SCAN", "starting_structure": "a calculated one from the Alexandria database"}, "values": {"mean_charges_e": {"Ag": 0.4, "Ce": 2.14, "O": -1.29, "S": -1.05}, "mean_basin_volumes_Å3": {"Ag": 29.9, "Ce": 17.5, "O": 13.9, "S": 28.9}}, "ground_state": {"method": "r²SCAN", "program": "our DFT code", "energy_above_hull_meV_per_atom": 78, "magnetic_order": "ferromagnetic", "kind_of_order_is_decided_in_this_method": false}, "notes_on_the_results": {"notes": ["The remaining notes are on the crystal's structure and ground state.", "The magnetic order is undecided, since the lowest states are too close to rank with confidence."]}, "run_times": {"this_property": ["Our DFT code, r²SCAN single point with Bader charges (7 atoms, 1,152 k-points, spin-polarised): 36 s on 16 vCPUs (Intel Xeon)."]}}